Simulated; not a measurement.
{"formula": "Pd2In3", "space_group": "P-3m1", "property": "an error bar on a formation energy", "method": {"name": "BEEF-vdW's ensemble, starting from the crystal as relaxed in r²SCAN", "program": "VASP 6.6.1", "settings": {"compare": "elements"}, "run_in": "BEEF-vdW", "as_run": ["Energies in BEEF-vdW, by VASP. Each spread is one standard deviation over its ensemble of functionals, with the structures and densities held.", "The crystal was relaxed again in BEEF-vdW, without spin, as its ground state had no moments, and its volume grew by 6.6%."], "by_quantity": ["formation energy: BEEF-vdW, with its ensemble's spread"], "in_general": "The crystal, its elements and competing phases are relaxed in BEEF-vdW, which has an ensemble of variants (Wellendorff et al., 2012). All variants are GGAs with the same dispersion, so their spread misses shared errors. Of our 124 nonmagnetic compounds, 65% had a measured enthalpy within one spread. BEEF-vdW's formation enthalpies averaged 0.18 eV per atom too shallow for insulators, 0.12 for carbides, nitrides and borides, and about right for intermetallics. VASP gives the energies, their parts, forces and stresses, and ASE makes the ensemble's members from the parts. Our own scripts step the structures to their minima, take differences between phases, and work out the members' spread and shares."}, "notes": ["Energies in BEEF-vdW, by VASP. Each spread is one standard deviation over its ensemble of functionals, with the structures and densities held.", "It wasn't set against any competing phase."], "values": {"formation_energy_in_BEEF-vdW_in_eV_per_atom": -0.429, "spread_of_the_formation_energy_over_BEEF-vdW's_ensemble_in_eV_per_atom": 0.075}, "structure": {"cell": {"a": 4.562, "c": 5.536}, "sites": [["Pd", "2d", "1/3", "2/3", 0.149], ["In", "1a", 0, 0, 0], ["In", "2d", "1/3", "2/3", 0.6443]], "relaxed_in": "r²SCAN", "starting_structure": "a calculated one from the Materials Project"}, "notes_on_the_results": {"notes": ["The crystal was relaxed again in BEEF-vdW, without spin, as its ground state had no moments, and its volume grew by 6.6%.", "Formation energy: −0.429 eV per atom, with a spread of 0.075, from fcc Pd (space group Fm-3m, ferromagnetic in BEEF-vdW, unlike the real metal) and tetragonal In (space group I4/mmm)."], "on_the_method": {"uncertainty_of_the_calculation": {"formation energy": "0.08 eV per atom"}}}, "run_times": {"this_calculation": ["VASP, BEEF-vdW single point, 2 runs (5 atoms): 17 s (4×4×4 k-mesh, light settings) and 70 s (525 k-points) on 16 vCPUs.", "The learned potential PET-OMat, finite-difference Hessian to precondition DFT's relaxation, 2 runs (5 atoms): 10 s each on 4 vCPUs (AMD EPYC).", "VASP, BEEF-vdW relaxation, 2 runs (5 atoms): 2.2 min (243 k-points, 4 steps) and 4.3 min (525 k-points, 3 steps) on 16 vCPUs.", "VASP, BEEF-vdW single point with its error ensemble, 3 runs: from 24 s (1 atom, 16×16×16 k-mesh) to 79 s (5 atoms, 525 k-points) on 16 vCPUs (AMD EPYC), summing to 2.5 min.", "Together these used 2.8 vCPU-hours."]}}